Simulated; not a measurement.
{"formula": "CuCdBr4", "space_group": "P2_1/c", "property": "electric field gradients and quadrupole couplings", "method": {"name": "r²SCAN+U+rVV10 (U = 3 eV on Cu)", "program": "dft", "known_error": "In our tests on 74 crystals, none a known magnet or with a U, 83 quadrupole couplings lay typically 10% from the measured ones, but small ones can be far off, and in four salts with nearly degenerate d orbitals Fe's Mössbauer splittings were mostly 1.6 to 3 times too large."}, "notes": ["The gradients are for atoms at rest. Vzz is the tensor's principal value of largest size. A coupling is the size of eQVzz/h, for the isotope's tabulated quadrupole moment Q (Stone, IAEA, INDC(NDS)-0833, 2021). A site's number counts its element's sites in the structure's order.", "The gradients are those of the magnetic state, whose order, uneven filling of the orbitals or slight distortion can give a site a gradient or an asymmetry that the structure's symmetry forbids. Where it makes a site's atoms differ, the largest is given. An NQR line leaves out the hyperfine field of that order, which would split it.", "The remaining notes are on the crystal's structure and ground state.", "In our tests on five chlorides and bromides, the gap in r²SCAN with a U was up to 1.5 eV too narrow.", "r²SCAN+U+rVV10 can choose the wrong magnetic order, or give one to a crystal that really has none."], "caution": "Some of these results are doubtful; see the notes after them.", "structure": {"cell": {"a": 6.571, "b": 3.952, "c": 13.692, "beta": 116.59}, "sites": [["Cu", "2a", 0, 0, 0], ["Cd", "2d", 0.5, 0, 0.5], ["Br", "4e", 0.1889, -0.0012, 0.879], ["Br", "4e", 0.2787, 0.5951, 0.1247]], "relaxed_in": "r²SCAN+U+rVV10 (U = 3 eV on Cu)", "starting_structure": "a calculated one from the Alexandria database"}, "values": {"sites": {"Cu": {"Vzz_1e21_V_per_m2": -12.0, "asymmetry": 0.07, "Vzz_axis": "at 90° to its shortest bond (to Br)", "isotope": "63Cu", "quadrupole_coupling_size_MHz": 64.1, "highest_NQR_line_MHz": 32.1}, "Cd": {"Vzz_1e21_V_per_m2": -4.7, "asymmetry": 0.21}, "Br1": {"Vzz_1e21_V_per_m2": 14.4, "asymmetry": 0.29, "isotope": "79Br", "quadrupole_coupling_size_MHz": 108, "highest_NQR_line_MHz": 54.6}, "Br2": {"Vzz_1e21_V_per_m2": 20.4, "asymmetry": 0.8, "isotope": "79Br", "quadrupole_coupling_size_MHz": 152, "highest_NQR_line_MHz": 83.9}}}, "ground_state": {"method": "r²SCAN+U+rVV10", "program": "dft", "energy_above_hull_meV_per_atom": 28, "magnetic_order": "antiferromagnetic"}, "notes_on_the_results": {"notes": ["Among the atoms of Cu, Vzz lies along 2 different directions.", "By Löwdin's projections, Cu's d orbitals hold 9.53 electrons, and dxy + dx²−y² − (dxz + dyz)/2 − dz² is −0.44, with z along the axis of Vzz. These counts move charge from anions to cations, so they compare only between sites with like neighbours, and to about 0.03 electron. A positive imbalance makes Vzz more positive, but uneven p orbitals, which aren't counted, often outweigh it.", "Where the asymmetry is near 1, Vzz's sign and axis say little.", "The remaining notes are on the crystal's structure and ground state.", "The electrons with a U may settle in several states, and this is the lowest that a search found in this cell."]}, "run_times": {"this_property": ["r²SCAN+U+rVV10 single point with electric field gradients (24 atoms, 72 k-points, spin-polarised): 27 s on 16 vCPUs (AMD EPYC).", "r²SCAN+U+rVV10 single point (24 atoms, 72 k-points, spin-polarised): 1.8 min on 16 vCPUs (Intel Xeon).", "Together these used 35 vCPU-minutes."]}}